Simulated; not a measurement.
{"formula": "Ba2YTaO6", "space_group": "Fm-3m", "property": "relaxed structure and ground state", "method": {"name": "r²SCAN", "program": "dft", "spin_orbit_shift_from": {"band gap": "r²SCAN+SOC", "formation energy": "r²SCAN+SOC"}, "in_general": "The crystal is relaxed with density functional theory in a plane-wave PAW code, using r²SCAN, a meta-GGA functional, with spin. DFT starts from a learned potential's guess (PET-MAD or PET-OMat) where that lies near the starting structure, and from the starting structure too where the guess goes far. A few collinear magnetic orders are tried wherever a moment survives, and the relaxation keeps the starting symmetry unless such an order lowers it. All this is at 0 K, for perfectly ordered crystals, without zero-point energy, spin–orbit coupling, a Hubbard U or long-range dispersion forces."}, "structure": {"cell": {"a": 8.458}, "sites": [["Ba", "8c", 0.25, 0.25, 0.25], ["Y", "4a", 0, 0, 0], ["Ta", "4b", 0.5, 0.5, 0.5], ["O", "24e", 0.2643, 0, 0]], "relaxed_in": "r²SCAN", "starting_structure": "a calculated one from the Materials Project", "before_relaxation": {"space_group": "Fm-3m", "cell": {"a": 8.545}, "sites": [["Ba", "8c", 0.25, 0.25, 0.25], ["Y", "4a", 0, 0, 0], ["Ta", "4b", 0.5, 0.5, 0.5], ["O", "24e", 0.2644, 0, 0]]}}, "values": {"volume_Å3_per_atom": 15.13, "density_g_per_cm3": 7.03, "formation_energy_eV_per_atom": -3.476, "cohesive_energy_eV_per_atom": 6.8, "band_gap_eV": 4.0, "least_direct_gap_eV": 4.0, "formation_energy_with_spin_orbit_eV_per_atom": -3.475, "band_gap_with_spin_orbit_eV": 3.93, "magnetic_order": "none"}, "notes_on_the_results": {"notes": ["Relaxed Ba₂YTaO₆: space group Fm-3m, 10 atoms in the primitive cell, 15.13 Å³ per atom, 7.03 g/cm³", "Neighbours: Ba has 12 O at 2.99 Å [BaO₁₂ cuboctahedron]. Y has 6 O at 2.24 Å [YO₆ octahedron]. Ta has 6 O at 1.99 Å [TaO₆ octahedron]. O has 1 Ta at 1.99 Å, 1 Y at 2.24 Å and 4 Ba at 2.99 Å. The shortest Ba–Y distance is 3.66 Å and Ba–Ta 3.66 Å.", "Formation energy: −3.476 eV per atom, from bcc Ba (space group Im-3m), hcp Y (space group P6_3/mmc, ferromagnetic in r²SCAN, unlike the real metal; the moments lower it by about 40 meV per atom), bcc Ta (space group Im-3m) and O₂ molecules.", "Magnetism: no moments survive from a start with parallel spins.", "Band gap (r²SCAN): 4.00 eV, direct, at Γ.", "Band gap in r²SCAN, with spin–orbit coupling: 3.93 eV, against 4.00 eV without it. With it the gap is direct, or nearly so.", "In r²SCAN the coupling raises the formation energy by 0.001 eV per atom, to −3.475."]}, "run_times": {"this_calculation": ["The learned potential PET-MAD, first guess at the structure, which DFT may not use (10 atoms): 11 s on 4 vCPUs (Intel Xeon).", "r²SCAN single point, 3 runs (10 atoms): from 5 s (4×4×4 k-mesh) to 11 s (7×7×7 k-mesh) on 4 vCPUs (Intel Xeon), summing to 22 s.", "r²SCAN relaxation (10 atoms, 4×4×4 k-mesh, 4 steps): 11 s on 4 vCPUs (Intel Xeon).", "r²SCAN single point with band energies, 2 runs (10 atoms, 4×4×4 k-mesh): 7 s (bands at 32 k-points) and 8 s (bands at 2 k-points) on 4 vCPUs (Intel Xeon).", "r²SCAN+SOC single point with band energies (10 atoms, 4×4×4 k-mesh, bands at 6 k-points): 9 s on 4 vCPUs (Intel Xeon).", "Together these used 4.5 vCPU-minutes."]}}